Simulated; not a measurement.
{"formula": "As2Se3", "space_group": "C2/m", "property": "a dopant's or impurity's charge states, levels and formation energy", "of": {"defect": "Bi on As's site", "site": ["As", "4i", 0.1153, 0, 0.4327]}, "series": ["Guests on As's site in As2Se3 (C2/m)", "Bi on As's site in different crystals"], "results": {"r²SCAN+rVV10": {"method": {"name": "r²SCAN+rVV10 supercell at one k-point, searched from several starting structures in PBEsol, corrected for its size, and set against HSE06's band edges, with the energies of the states that are stable or nearly so from a larger supercell of 100 atoms at four k-points", "program": "VASP 6.6.1 for the supercells and the alignment of the band edges, and our DFT code for the host's permittivities, gap in HSE06 and competing phases, with our own scripts for the search, the relaxations and the size correction", "known_error": "As it's run here, against 16 measured levels of s and p elements on a site (12 in Si or Ge), this method was 0.09 eV off on average, or 7% of the gap (34% at worst), where guessing mid-gap is 31% off. That passed our mark. It gave no value for 2 more. For impurities of all sorts it missed our pass mark in Ge, since it lacked over a fifth of the levels and it often mistook the change from one guest to another: 29 levels were 24% of the gap off on average, and mostly too high. The tests of the method as it's run here weren't blind: the calculation, and our rules for which values count, were refined after results on those cases had been seen, though nothing was fitted to them. Formation energies were checked only for 8 interstitial 3d metals in Si, and were 0.43 eV (16%) from measured ones on average, and mostly too low.", "formation_energies": "They are VASP's, all shifted by under 0.01 eV, which is our DFT code's difference from it on single points at a charge of 0, each with its own elements. That is because VASP's PAW files here are lighter."}, "values": {"host_band_gap_in_HSE06_eV": 1.06, "stable_charges": [0], "transition_levels": [], "formation_energy_with_fermi_level_at_valence_band_top_eV": {"0": 0.12, "-2": 2.26}, "formation_energy_with_fermi_level_in_mid_gap_eV": 0.12, "growth_for_these_energies": {"favours_the_defect": "most", "chemical_potentials_from_elements_at_0_K_eV": {"Bi": -0.79, "As": 0.0}, "in_equilibrium_with": ["solid Bi₂Se₃ from the Materials Project"]}}, "bader_charges": {"method": "Bader's partition of r²SCAN+rVV10's density in our DFT code, on VASP's structures and spins, in units of e. They are usually much smaller than formal charges.", "by_the_cell's_charge": {"0": {"guest": 1.06, "atom_that_it_replaces": 0.54, "nearest_neighbours": [{"element": "Se", "count": 5, "mean_charge": -0.49, "in_the_perfect_crystal": -0.4}]}}}, "second_code": {"method": "Our DFT code repeated the stable states in r²SCAN+rVV10 as single points on VASP's structures and spins, with its own PAW files and its own energies of the elements. It then searched each for a lower electronic state, with the spin free and the atoms held. The structures, the band edges, any change in a larger supercell and any hydrogen-like estimate are taken from the first calculation, so those aren't checked.", "formation_energy_from_the_elements_in_mid_gap": {"VASP_eV": -0.66, "dft_eV": -0.67, "difference_as_percent": -0.3}, "search_by_charge": {"0": "It found no state more than 0.05 eV lower."}}}, "HSE06": {"method": {"name": "HSE06 supercell at one k-point, with the atoms relaxed from where r²SCAN+rVV10 left them after a search in PBEsol, and corrected for its size, with r²SCAN+rVV10's changes of energy in a larger supercell of 100 atoms at four k-points", "program": "Our DFT code, after the semilocal runs in VASP 6.6.1, with our own scripts for the search, the relaxations and the size correction", "known_error": "As it's run here, against 18 measured levels of s and p elements on a site (13 in Si or Ge), this method was 0.08 eV off on average, or 9% of the gap (36% at worst), and mostly too high, where guessing mid-gap is 32% off. That passed our mark. For impurities of all sorts it missed our pass mark in Ge, since it lacked over a fifth of the levels and it often mistook the change from one guest to another: 30 levels were 24% of the gap off on average, and mostly too high. The tests of the method as it's run here weren't blind: the calculation, and our rules for which values count, were refined after results on those cases had been seen, though nothing was fitted to them."}, "values": {"host_band_gap_eV": 1.02, "stable_charges": [0], "transition_levels": []}}, "DD-RSH-CAM": {"method": {"name": "DD-RSH-CAM supercell at one k-point, with the atoms relaxed from where r²SCAN+rVV10 left them after a search in PBEsol, and corrected for its size, with r²SCAN+rVV10's changes of energy in a larger supercell of 100 atoms at four k-points", "program": "Our DFT code, after the semilocal runs in VASP 6.6.1, with our own scripts for the search, the relaxations and the size correction", "known_error": "As it's run here, against 16 measured levels of s and p elements on a site (13 in Si or Ge), this method was 0.10 eV off on average, or 10% of the gap (42% at worst), and mostly too high, where guessing mid-gap is 31% off. That passed our mark. It gave no value for 2 more. For impurities of all sorts it missed our pass mark in Ge, since it lacked over a fifth of the levels and it often mistook the change from one guest to another: 30 levels were 23% of the gap off on average, and mostly too high. The tests of the method as it's run here weren't blind: the calculation, and our rules for which values count, were refined after results on those cases had been seen, though nothing was fitted to them."}, "values": {"host_band_gap_eV": 0.94, "stable_charges": [0], "transition_levels": []}}}, "agreement": "The functionals r²SCAN+rVV10, HSE06 and DD-RSH-CAM agree that this defect stays neutral, with no donor or acceptor level. These results aren't independent: the hybrids start from r²SCAN+rVV10's structures and spins, or from each other's, and try no other charge, and r²SCAN+rVV10 takes HSE06's band edges.", "formation_energy_from_the_elements_in_mid_gap": {"about": "The guest comes from its element at 0 K, and any atom that it replaces returns to its own, so no compound limits their chemical potentials. The Fermi level is in the middle of HSE06's gap, and each method has its own lowest charge there. The elements have r²SCAN's structures and magnetic orders in each method, but for weak moments and moves worth under 0.05 eV, and any change that r²SCAN found in a larger supercell is added in each. Unless it's noted otherwise, the r²SCAN and rev-vdW-DF2 values are VASP's, shifted by our DFT code's difference from it on single points in r²SCAN. The HSE06 value comes from the same code and supercells as its levels, with no dispersion forces. The rev-vdW-DF2 value comes from single points in VASP on r²SCAN's structures and spins, at each charge within 0.5 eV of the lowest in r²SCAN. HSE06's and rev-vdW-DF2's formation energies haven't been checked against measurements.", "r²SCAN+rVV10": {"program": "VASP, shifted towards our DFT code", "charge": 0, "energy_eV": -0.67}, "HSE06": {"program": "our DFT code", "charge": 0, "energy_eV": -0.6, "by_charge_with_fermi_level_at_valence_band_top_eV": {"0": -0.6}}, "rev-vdW-DF2": {"program": "VASP, shifted towards our DFT code", "charge": 0, "energy_eV": -0.45}, "agreement": {"on_the_sign": "they agree", "spread_eV": 0.22, "spread_as_percent_of_the_mean_size": 38}}, "explaining_quantities": {"about": "These are for the first supercell, and the charges that came out stable, except those whose energy is only an estimate. Each functional relaxes from the last one's structure, and stops once it's predicted to gain under 8 meV more (16 in r²SCAN, after its first step), so distances may be a few hundredths of an Å off its own minimum, or still the last one's. One k-point can split bonds that should be equal, by as much as 6% for a soft centre in a narrow gap, and so a splitting of that size doesn't show a real distortion. A guest's move off its site may be false too. Orbitals are Kohn–Sham ones at the supercell's one k-point, which misses the band edges, and count from that functional's own valence-band top with no correction for the cell's charge, so they aren't transition levels. The nearest atoms needn't all be bonded.", "host_band_edges_on_r²SCAN+rVV10's_structure_with_the_mean_potentials_aligned": {"r²SCAN+rVV10": {"valence_band_top_eV": 0.0, "conduction_band_bottom_eV": 0.74}, "HSE06": {"valence_band_top_eV": -0.15, "conduction_band_bottom_eV": 0.91}}, "host_static_permittivity_in_r²SCAN_principal_values": [13.2, 77.5, 100.7], "r²SCAN+rVV10": {"moments_and_shares": "within VASP's atomic spheres", "nearest_atoms_of_the_replaced_atom_Å": {"Se": [2.4, 2.51, 2.51]}, "by_charge": {"0": {"nearest_atoms_Å": {"Se": [2.71, 2.82, 2.82, 3.07, 3.07]}, "guest_off_its_site_Å": 0.3, "largest_move_of_a_host_atom_Å": 0.18, "the_cell's_moment_μB": 0, "highest_filled_orbital": {"eV": -0.13, "percent_on_the_guest": 0}, "lowest_empty_orbital": {"eV": 1.12, "percent_on_the_guest": 3}}}}, "HSE06": {"moments_and_shares": "Hirshfeld's and Voronoi's, in our DFT code", "nearest_atoms_of_the_replaced_atom_Å": {"Se": [2.38, 2.49, 2.49]}, "by_charge": {"0": {"nearest_atoms_Å": {"Se": [2.68, 2.82, 2.82, 3.07, 3.07]}, "guest_off_its_site_Å": 0.31, "largest_move_of_a_host_atom_Å": 0.2, "the_cell's_moment_μB": 0, "highest_filled_orbital": {"eV": -0.15, "percent_on_the_guest": 0}, "lowest_empty_orbital": {"eV": 1.47, "percent_on_the_guest": 2}}}}, "DD-RSH-CAM": {"moments_and_shares": "Hirshfeld's and Voronoi's, in our DFT code", "nearest_atoms_of_the_replaced_atom_Å": {"Se": [2.39, 2.5, 2.5]}, "by_charge": {"0": {"nearest_atoms_Å": {"Se": [2.69, 2.83, 2.83, 3.07, 3.07]}, "guest_off_its_site_Å": 0.32, "largest_move_of_a_host_atom_Å": 0.2, "the_cell's_moment_μB": 0, "highest_filled_orbital": {"eV": -0.14, "percent_on_the_guest": 0}, "lowest_empty_orbital": {"eV": 1.39, "percent_on_the_guest": 3}}}}}, "structure": {"host": {"relaxed_in": "r²SCAN+rVV10", "relaxed_by": "our DFT code", "cell": {"a": 13.681, "b": 3.733, "c": 9.505, "beta": 94.74}, "sites": [["As", "4i", 0.1153, 0, 0.4327], ["As", "4i", 0.2954, 0, 0.8623], ["Se", "4i", 0.131, 0, 0.966], ["Se", "4i", 0.2728, 0, 0.3345], ["Se", "4i", 0.4666, 0, 0.7111]], "starting_structure": "a measured one from the Crystallography Open Database"}, "defect_in_r²SCAN+rVV10": {"supercell_vectors_Å": [[-0.808, 0.0, 9.471], [6.841, -9.333, 0.016], [6.841, 9.333, 0.016]], "the_16_nearest_atoms_from_the_guest_by_charge_Å": {"0": [["Se", 2.42, 0.0, -1.23], ["Se", -0.96, -2.03, -1.7], ["Se", -0.96, 2.03, -1.7], ["Se", 1.47, -1.88, 1.93], ["Se", 1.47, 1.88, 1.93], ["As", -3.22, 0.0, 1.04], ["Se", -2.19, -1.85, 2.38], ["Se", -2.19, 1.86, 2.39], ["As", 0.0, -3.81, -0.34], ["As", 0.0, 3.81, -0.33], ["As", 1.55, -1.86, -3.0], ["As", 1.54, 1.86, -3.0], ["As", 3.7, -1.85, 1.03], ["As", 3.7, 1.85, 1.03], ["As", 2.19, 0.0, 3.85], ["Se", 2.27, -3.75, -1.15]]}}}, "notes": {"on all the methods": ["Charges from +2 to −2 were calculated, in a supercell of 50 atoms whose images lie 9.5 Å apart. There, at one mean-value k-point, away from Γ, VASP relaxed 65 defect structures with PBEsol, and then, with r²SCAN+rVV10, the best at each charge that the defect held. A relaxation stops, often at its first step in the second functional, once it is predicted to gain under 4 meV more in the first or 8 meV in the second (16 after its first step), and that gain is counted. One that runs out of steps may have up to 50 meV left. The size correction (after Kumagai and Oba) uses a static permittivity of 13 to 101 by axis. Of the structures in PBEsol, 16 began from random distortions on the reported site, at charges of 0 and −2. Where PBEsol left other forms near the best there, the lowest few were relaxed in r²SCAN+rVV10 too. That stage found no clearly lower state that is counted. Since the first supercell's size can decide between close structures, one more of them, at a charge of −2, was relaxed in r²SCAN+rVV10 in a larger one too. No clearly lower state came of that. Each of two sites of As had its own search through the charges. The numbers here are for the site As1, on which the defect costs least in r²SCAN+rVV10, to within 0.1 eV, in mid-gap.", "Spin–orbit coupling is left out, and could move a level in the 6p shell of Bi by half an eV or more, though hardly one in its 6s shell.", "The levels on the other site are only for information, and are from r²SCAN+rVV10's energies in the first supercell, counted from HSE06's valence-band top. On As2 it costs 0.19 eV more in mid-gap, and has no level in the gap.", "An electron that might trap itself beside it wasn't sought.", "Only the nearest neighbours are listed, so longer bonds may be left out.", "An element's sites are numbered in the order in which the structure lists them.", "Every value leaves out spin–orbit coupling, which in r²SCAN+rVV10 hardly changes the host's gap.", "The host was relaxed with its symmetry kept. On a coarser k-mesh that both codes took, VASP's gap with the supercell's PAW files differs from our DFT code's in HSE06 by −0.013 eV (−1.2%), and in DD-RSH-CAM by +0.009 eV (+0.9%).", "DD-RSH-CAM's share of exact exchange comes from the electronic permittivity in r²SCAN, and wasn't made self-consistent. Fitted to the screening in the random-phase approximation on r²SCAN's bands, its inverse range is 1.22 Å⁻¹.", "The search can still miss a lower structure. In 91 settled defects of a random sample, twelve further random starting structures at each charge that they held lowered the least energy at some Fermi level by over 0.1 eV in 11, in r²SCAN's first supercell. The median of those falls was 0.4 eV (17% of the gap), and the largest 1.9 eV. Counting unstable charges too, 27 of 424 states fell by over 0.1 eV. This record's values include no such further random structures.", "To scale any error here, 0.1 eV is 9.4% of this crystal's gap in HSE06. The tests and other runs of ours that the methods' notes cite mostly used earlier builds of the programs."], "on r²SCAN+rVV10": ["Aligned by the mean electrostatic potential, HSE06's valence-band top lies 0.15 eV below r²SCAN+rVV10's, and its conduction-band bottom 0.17 eV above r²SCAN+rVV10's, whose gap is 0.74 eV with the supercell's settings. Unless it is said below, a deep level stays put while those edges move, so its depth changes by that edge's shift.", "With r²SCAN+rVV10, VASP also relaxed the states that are stable or nearly so in a larger supercell, of 100 atoms whose images lie 13.7 Å apart, and corrected them likewise. That changed their energies by −0.09 eV at 0 and −0.06 eV at −2. In that cell they and the perfect crystal were last relaxed with four k-points in place of one, which by itself changed their energies by up to 0.10 eV. The results include those changes, while the structures are the first cell's. Any other charge takes the change of the nearest one that was repeated. Counting from the valence-band top, the first cell alone gave (0/−2) unsettled at 1.05 eV.", "The defect is neutral at every Fermi level, with no level in the gap. No negative state was found to be stable in the gap (though the crossing (0/−2) lies only 0.01 eV inside the conduction band).", "At a charge of 0, it has 5 Se at 2.71 to 3.07 Å, where As had 5 Se at 2.42 to 3.19 Å, and lies 0.3 Å off the site.", "The chemical potentials rest on energies at 0 K in r²SCAN+rVV10, by our DFT code, of the elements, the host and any competing phases, each relaxed within its symmetry and searched for lower magnetic states in small cells. Those phases were picked from lists of known and predicted crystals by earlier calculations and learned potentials' estimates, so one may have been missed. Unmeasured cells that seem to be only the host with a little of the guest weren't counted.", "The formation energy depends only on the difference between the two chemical potentials, and other pairs may give the same."], "on HSE06": ["Our DFT code then relaxed the perfect cell and two of the defect's structures in HSE06, on the same lattice but without dispersion forces. The perfect cell's atoms moved by up to 0.03 Å, which gained 0.09 eV, and the defect's structures were given the same moves beforehand. The valence-band top and the gap of 1.02 eV are HSE06's by our DFT code for the crystal's own cell, whose atoms were relaxed likewise, but on a k-mesh and with its symmetry kept. That narrowed the gap by 0.04 eV.", "At each structure's end our DFT code searched for a lower electronic state, with the net spin free. The atoms were held in that search, so it can miss a state that is lower only once they have moved. For the states that count it found none more than 0.03 eV lower.", "With r²SCAN+rVV10, VASP also relaxed the states that are stable or nearly so in a larger supercell, of 100 atoms whose images lie 13.7 Å apart, and corrected them likewise. That changed their energies by −0.09 eV at 0 and −0.06 eV at −2. In that cell they and the perfect crystal were last relaxed with four k-points in place of one, which by itself changed their energies by up to 0.10 eV. HSE06 wasn't run in that cell, and its energies at those charges are given the same changes. Any other charge takes the change of the nearest one that was repeated.", "The defect is neutral at every Fermi level, with no level found in the gap. No positive state was found to be stable in the gap. No negative state was found to be stable in the gap (though the crossing (0/−2) lies only 0.05 eV inside the conduction band).", "Counting from the valence-band top, the study from r²SCAN+rVV10's energies, in HSE06's gap of 1.06 eV on r²SCAN's structure, has no level in the gap.", "At a charge of 0, it has 5 Se at 2.68 to 3.07 Å, where As had 5 Se at 2.40 to 3.19 Å, and lies 0.3 Å off the site.", "The defect's own relaxation in HSE06 gained 0.03 eV at 0 and 0.05 eV at −2."], "on DD-RSH-CAM": ["Our DFT code then relaxed the perfect cell and two of the defect's structures in DD-RSH-CAM, on the same lattice but without dispersion forces. The perfect cell's atoms moved by up to 0.02 Å, which gained 0.05 eV, and the defect's structures were given the same moves beforehand. The valence-band top and the gap of 0.94 eV are DD-RSH-CAM's by our DFT code for the crystal's own cell, whose atoms were relaxed likewise, but on a k-mesh and with its symmetry kept. That narrowed the gap by 0.02 eV. DD-RSH-CAM's share of exact exchange falls from 100% at short range to 6% at long range, which is the inverse of the crystal's electronic permittivity, and is half way between at 0.4 Å.", "At each structure's end our DFT code searched for a lower electronic state, with the net spin free. The atoms were held in that search, so it can miss a state that is lower only once they have moved. For the states that count it found none more than 0.03 eV lower.", "With r²SCAN+rVV10, VASP also relaxed the states that are stable or nearly so in a larger supercell, of 100 atoms whose images lie 13.7 Å apart, and corrected them likewise. That changed their energies by −0.09 eV at 0 and −0.06 eV at −2. In that cell they and the perfect crystal were last relaxed with four k-points in place of one, which by itself changed their energies by up to 0.10 eV. DD-RSH-CAM wasn't run in that cell, and its energies at those charges are given the same changes. Any other charge takes the change of the nearest one that was repeated.", "The defect is neutral at every Fermi level, with no level found in the gap. No positive state was found to be stable in the gap. No negative state was found to be stable in the gap (though the crossing (0/−2) lies only 0.09 eV inside the conduction band).", "Counting from the valence-band top, the study from r²SCAN+rVV10's energies, in HSE06's gap of 1.1 eV, has no level in the gap.", "At a charge of 0, it has 5 Se at 2.69 to 3.07 Å, where As had 5 Se at 2.41 to 3.18 Å, and lies 0.3 Å off the site.", "The defect's own relaxation in DD-RSH-CAM gained 0.02 eV at 0 and 0.03 eV at −2."]}, "run_times": ["HSE06 single point, with a search for lower states, in our DFT code (50 atoms): 231 s on 8 vCPUs (AMD EPYC).", "HSE06 relaxation, with a search for lower states, in our DFT code, 3 runs (50 atoms): 121 to 422 s each on 8 vCPUs (AMD EPYC, Intel Xeon).", "HSE06 band edges of the host in our DFT code (10 atoms): 22 s on 16 vCPUs (AMD EPYC).", "HSE06 relaxation of the host's own cell in our DFT code (10 atoms): 69 s on 8 vCPUs (AMD EPYC).", "HSE06 band edges of the host in our DFT code (10 atoms): 39 s on 8 vCPUs (AMD EPYC).", "DD-RSH-CAM single point, with a search for lower states, in our DFT code (50 atoms): 186 s on 8 vCPUs (AMD EPYC).", "DD-RSH-CAM relaxation, with a search for lower states, in our DFT code, 3 runs (50 atoms): 165 to 585 s each on 8 vCPUs (AMD EPYC, Intel Xeon).", "DD-RSH-CAM band edges of the host in our DFT code (10 atoms): 30 s on 16 vCPUs (AMD EPYC).", "DD-RSH-CAM relaxation of the host's own cell in our DFT code (10 atoms): 66 s on 8 vCPUs (AMD EPYC).", "DD-RSH-CAM band edges of the host in our DFT code (10 atoms): 181 s on 8 vCPUs (Intel Xeon).", "HSE06 single point of a reference in our DFT code, 2 runs (2 atoms): 16 to 28 s each on 8 vCPUs (AMD EPYC).", "r²SCAN+rVV10 single point, with a search for lower states, in our DFT code, 2 runs (50 atoms): 38 to 43 s each on 8 vCPUs (AMD EPYC).", "r²SCAN+rVV10 single point of a reference in our DFT code, 2 runs (2 atoms): 7 to 14 s each on 8 vCPUs (Intel Xeon)."]}